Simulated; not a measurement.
{"material": "ZrIn2", "space_group": "I4_1/amd (141)", "method": "Plane-wave PAW DFT in our DFT code, on a perfect, fully ordered crystal, which may really be disordered, or stable only at another pressure or temperature. The main method, r²SCAN, relaxed it at 0 K within its space group, and searched its primitive cell for a lower electronic or magnetic state. Its Fermi surface is in r²SCAN, PBEsol, LAK (the meta-GGA of Lebeda, Aschebrock and Kümmel), HSE06 and r²SCAN with spin–orbit coupling, all from that structure and any moments, with no further search. Spin–orbit coupling is left out unless it's named. The interpolated bands were cut into sheets at a row of energies, for a thermal mean at 295 K, and Chambers's formula was summed over the electrons' semiclassical orbits on them, without magnetic breakdown. Except in any section on phonons, the scattering isn't calculated. Every state is assumed to have either the same mean free path λ or the same relaxation time, whose size then cancels from the weak-field Hall coefficient. In r²SCAN, PBEsol and r²SCAN with spin–orbit coupling the sheets are the program's coarser ones, since the run with the usual ones failed. The Hall tensors for assumed scattering in r²SCAN, PBEsol and r²SCAN with spin–orbit coupling, at 295 K, and any bands' parts of them, come instead from further runs, in which our own code summed the weak-field limit of Chambers's formula over the sheets' triangles, with no orbits. Those sheets were cut at the usual accuracy.", "definitions": "The Hall tensor R is that of E = (R B) × J, and is negative for electrons. Its mean is a third of its trace. The Hall density is 1/|eR|, from that mean, and counts the carriers only for a single round pocket. ρλ is the resistivity times an equal path, and its mean is that of the mean conductivity. The Hall mobility is the size of the mean R over the mean resistivity, so in an anisotropic metal it mixes directions. It's left out where the anisotropy is extreme, or puts it above the mobility for every choice of axes. The ballistic conductance is per area of the named plane. x lies along a, y in the plane of a and b, and z at right angles to both.", "tests": "Our tests, as shares of a Hall tensor's largest component (or of 0.5e-10 m³/C, if that is more), for assumed scattering: in the main method, finer meshes and sheets moved about 4,000 metals' tensors at 0 K by a median 0.3%, about one in 100 by over 10%, and the worst by 56%. Our own sum over the triangles stands in for the orbits where the usual sheets failed, where ρλ differs over tenfold between directions, or where the tensors at 0 and 295 K lie very far apart. In PBEsol, VASP with BoltzTraP2 repeated 131 cells of up to 8 atoms within a median 2.5% for equal paths and 5% for equal times, though a tenth were over about 20% off, and the worst 73%. The finer settings moved the mean transverse magnetoresistance at 100 T nm by a median 0.3% of itself and up to 20%, where it's over 0.001%. HSE06's k-mesh is twice as coarse as the others', and neither it nor the phonons' meshes were tested.", "lab_check": "Our Hall coefficients missed their lab check, which was fixed beforehand for equal paths. In 15 nonmagnetic compounds at room temperature, two of them silicides and none an aluminide, the main method's differed from the measured ones by a median 59%, with one sign wrong, and 5 of 14 elements' signs were wrong too. For equal times the compounds' differed by 57%, with no sign wrong. With the phonons' own scattering they differed by 39%, with no sign wrong, in the 14 that gave a value. Most of the measurements are of films or were read off figures, and three doubtful ones were left out. Other studies of three of our worst misses, which we looked for only afterwards, differ from those used by up to tenfold and lie nearer to ours, so these figures may overstate our errors up to twofold.", "series": ["The In–Zr system: Hall coefficients"], "doubts": ["Some of these results are doubtful; see the notes after them."], "with_the_phonons'_scattering": "Its phonons weren't calculated, so its stability is unchecked too.", "Hall_coefficient_at_295_K_for_assumed_scattering_1e-10_m3_C": {"r²SCAN": {"equal_mean_free_paths": {"field along a": 2.59, "field along c": 2.48, "mean": 2.55}, "equal_relaxation_times": {"field along a": 2.65, "field along c": -1.71, "mean": 1.2}}, "PBEsol": {"equal_mean_free_paths": {"field along a": 1.36, "field along c": 1.36, "mean": 1.36}, "equal_relaxation_times": {"field along a": 2.27, "field along c": -1.38, "mean": 1.06}}, "LAK": {"equal_mean_free_paths": {"field along a": 3.33, "field along c": 4.66, "mean": 3.78}, "equal_relaxation_times": {"field along a": 2.69, "field along c": -1.71, "mean": 1.22}}, "HSE06": {"equal_mean_free_paths": {"field along a": 2.9, "field along c": 1.52, "mean": 2.44}, "equal_relaxation_times": {"field along a": 2.69, "field along c": -2.25, "mean": 1.05}}, "r²SCAN with spin–orbit coupling": {"equal_mean_free_paths": {"field along a": 2.7, "field along c": 2.28, "mean": 2.56}, "equal_relaxation_times": {"field along a": 1.99, "field along c": -2.91, "mean": 0.354}}}, "its_mean_for_equal_paths": {"sign": "All 5 methods with a value have it positive, though they share that assumption.", "range_across_methods_1e-10_m3_C": 2.42, "as_percent_of_their_mean_size": 95.0}, "from_that_mean": {"r²SCAN": {"sign": "as of holes", "Hall_density_1e22_per_cm3": 2.44, "Hall_density_per_atom": 0.541, "Hall_mobility_for_each_nm_of_path_cm2_V_s": 1.05}, "PBEsol": {"sign": "as of holes", "Hall_density_1e22_per_cm3": 4.58, "Hall_density_per_atom": 1.01, "Hall_mobility_for_each_nm_of_path_cm2_V_s": 0.604}, "LAK": {"sign": "as of holes", "Hall_density_1e22_per_cm3": 1.65, "Hall_density_per_atom": 0.366, "Hall_mobility_for_each_nm_of_path_cm2_V_s": 1.5}, "HSE06": {"sign": "as of holes", "Hall_density_1e22_per_cm3": 2.56, "Hall_density_per_atom": 0.567, "Hall_mobility_for_each_nm_of_path_cm2_V_s": 0.975}, "r²SCAN with spin–orbit coupling": {"sign": "as of holes", "Hall_density_1e22_per_cm3": 2.44, "Hall_density_per_atom": 0.541, "Hall_mobility_for_each_nm_of_path_cm2_V_s": 1.01}}, "by_band_in_r²SCAN_for_equal_paths": {"about": "The bands near the Fermi level, upwards in energy, but for those with next to no part. Two that a screw axis sticks together on a face of the zone count as one.", "bands": [{"percent_of_the_conductivity": 8.0, "part_of_the_mean_Hall_coefficient_1e-10_m3_C": 2.52}, {"percent_of_the_conductivity": 53.7, "part_of_the_mean_Hall_coefficient_1e-10_m3_C": 2.31}, {"percent_of_the_conductivity": 26.3, "part_of_the_mean_Hall_coefficient_1e-10_m3_C": -1.43}, {"percent_of_the_conductivity": 12.0, "part_of_the_mean_Hall_coefficient_1e-10_m3_C": -0.85}]}, "magnetoresistance": {"about": "The rise of the resistivity in a field, in % and to no finer than 0.001, for equal paths. It depends only on the field times the path. A mean is over fields and currents along x, y and z. These values have no lab check.", "transverse_mean": {"r²SCAN": {"100 T nm": 3.2, "1000 T nm": 64.0}, "PBEsol": {"100 T nm": 3.7, "1000 T nm": 70.0}, "LAK": {"100 T nm": 2.9, "1000 T nm": 61.0}, "HSE06": {"100 T nm": 2.9, "1000 T nm": 61.0}, "r²SCAN with spin–orbit coupling": {"100 T nm": 2.6, "1000 T nm": 61.0}}, "longitudinal_mean": {"r²SCAN": {"100 T nm": 1.3, "1000 T nm": 28.0}, "PBEsol": {"100 T nm": 1.5, "1000 T nm": 28.0}, "LAK": {"100 T nm": 1.3, "1000 T nm": 28.0}, "HSE06": {"100 T nm": 1.4, "1000 T nm": 29.0}, "r²SCAN with spin–orbit coupling": {"100 T nm": 1.2, "1000 T nm": 27.0}}, "in_r²SCAN_at_100_T_nm": {"field along x": {"current along x": 1.1, "current along y": 1.1, "current along z": 5.1}, "field along y": {"current along x": 1.1, "current along y": 1.1, "current along z": 5.1}, "field along z": {"current along x": 3.3, "current along y": 3.3, "current along z": 1.7}}}, "Fermi_surface": {"r²SCAN": {"rho_lambda_1e-16_ohm_m2": {"along a": 21.5, "along c": 32.5, "mean": 24.2}, "mean_speed_1e5_m_s": 6.08, "ballistic_conductance_1e15_S_m2": {"(001)": 0.264, "(100)": 0.336, "(110)": 0.337, "(101)": 0.333, "(111)": 0.336}}, "PBEsol": {"rho_lambda_1e-16_ohm_m2": {"along a": 20.0, "along c": 30.2, "mean": 22.6}, "mean_speed_1e5_m_s": 5.45, "ballistic_conductance_1e15_S_m2": {"(001)": 0.284, "(100)": 0.361, "(110)": 0.362, "(101)": 0.358, "(111)": 0.361}}, "LAK": {"rho_lambda_1e-16_ohm_m2": {"along a": 22.0, "along c": 34.8, "mean": 25.1}, "mean_speed_1e5_m_s": 6.31, "ballistic_conductance_1e15_S_m2": {"(001)": 0.25, "(100)": 0.324, "(110)": 0.328, "(101)": 0.322, "(111)": 0.327}}, "HSE06": {"rho_lambda_1e-16_ohm_m2": {"along a": 22.1, "along c": 34.1, "mean": 25.0}, "mean_speed_1e5_m_s": 6.97, "ballistic_conductance_1e15_S_m2": {"(001)": 0.254, "(100)": 0.326, "(110)": 0.328, "(101)": 0.323, "(111)": 0.327}}, "r²SCAN with spin–orbit coupling": {"rho_lambda_1e-16_ohm_m2": {"along a": 22.4, "along c": 33.4, "mean": 25.2}, "mean_speed_1e5_m_s": 6.02, "ballistic_conductance_1e15_S_m2": {"(001)": 0.256, "(100)": 0.322, "(110)": 0.324, "(101)": 0.32, "(111)": 0.323}}}, "at_0_K": {"Hall_coefficient_1e-10_m3_C": {"r²SCAN": {"equal_mean_free_paths": {"field along a": 3.13, "field along c": 7.76, "mean": 4.68}, "equal_relaxation_times": {"field along a": 2.84, "field along c": -0.802, "mean": 1.63}}}, "largest_change_of_a_component_with_finer_meshes_and_sheets_in_r²SCAN": {"equal_mean_free_paths": {"1e-10_m3_C": 0.027, "percent_of_the_largest_component": 0.4}, "equal_relaxation_times": {"1e-10_m3_C": 0.017, "percent_of_the_largest_component": 0.6}}}, "copper_calculated_likewise": {"Hall_coefficient_at_295_K_1e-10_m3_C": {"with_the_phonons'_scattering": {"r²SCAN": -0.399, "PBEsol": -0.389, "RPBE": -0.477}, "equal_mean_free_paths": {"r²SCAN": -0.357, "PBEsol": -0.358, "LAK": -0.35, "HSE06": -0.375}, "equal_relaxation_times": {"r²SCAN": -0.452, "PBEsol": -0.453, "LAK": -0.444, "HSE06": -0.472}}, "transverse_magnetoresistance_at_100_T_nm_percent": {"r²SCAN": 0.027, "PBEsol": 0.027, "LAK": 0.027, "HSE06": 0.028}}, "structure_in_r²SCAN": {"conventional_cell": {"lengths_A": [4.4072, 4.4072, 27.3754], "angles_deg": [90.0, 90.0, 90.0]}, "primitive_vectors_A": [[-2.2036, 2.2036, 13.6877], [2.2036, -2.2036, 13.6877], [2.2036, 2.2036, -13.6877]], "fractional_sites": [["Zr", 0.4229, 0.4229, 0.0], ["Zr", 0.1729, 0.6729, 0.5], ["Zr", 0.3271, 0.8271, 0.5], ["Zr", 0.5771, 0.5771, 0.0], ["In", 0.2495, 0.2495, 0.0], ["In", 0.9995, 0.4995, 0.5], ["In", 0.5005, 0.0005, 0.5], ["In", 0.7505, 0.7505, 0.0], ["In", 0.912, 0.912, 0.0], ["In", 0.662, 0.162, 0.5], ["In", 0.838, 0.338, 0.5], ["In", 0.088, 0.088, 0.0]]}, "notes_on_the_results": {"doubts": ["In HSE06 the program warned of a possible lower state, with a gap or unpaired spins, though true metals can get that warning too. None was searched for.", "For a field along at least one axis, the Hall coefficient's sign depends on the scattering.", "In PBEsol the Hall tensor's terms change sharply with energy, which our row of energies may not resolve, so at 295 K it may be 10% off or more."]}, "run_times": ["relaxation of the crystal in our DFT code, with no result as it ran out of memory: 3,324 s on 32 vCPUs (Intel Xeon).", "r²SCAN relaxation of the crystal, with a search for lower electronic states, in our DFT code (12 atoms): 108 s on one H100.", "r²SCAN Fermi sheets at 295 K, with their orbits in a magnetic field, in our DFT code, in which at least one calculation stopped for want of memory: 199 s on 16 vCPUs (AMD EPYC 9755).", "r²SCAN Fermi sheets at 295 K, with their orbits in a magnetic field, in our DFT code (12 atoms): 173 s on 16 vCPUs (AMD EPYC 9755).", "r²SCAN Fermi sheets at 0 K, with their orbits in a magnetic field, in our DFT code, 2 runs (12 atoms): 90 to 474 s each on 16 vCPUs (AMD EPYC 9755, Intel Xeon).", "PBEsol Fermi sheets at 295 K, with their orbits in a magnetic field, in our DFT code, in which at least one calculation stopped for want of memory: 194 s on 16 vCPUs (Intel Xeon).", "PBEsol Fermi sheets at 295 K, with their orbits in a magnetic field, in our DFT code (12 atoms): 55 s on 16 vCPUs (AMD EPYC 9R45).", "LAK Fermi sheets at 295 K, with their orbits in a magnetic field, in our DFT code (12 atoms): 438 s on 16 vCPUs (Intel Xeon).", "HSE06 Fermi sheets at 295 K, with their orbits in a magnetic field, in our DFT code (12 atoms): 842 s on 16 vCPUs (Intel Xeon).", "r²SCAN with spin–orbit coupling Fermi sheets at 295 K, with their orbits in a magnetic field, in our DFT code, in which at least one calculation stopped for want of memory, 2 runs: 270 to 332 s each on 16 vCPUs (AMD EPYC 9755, Intel Xeon).", "r²SCAN with spin–orbit coupling Fermi sheets at 295 K, with their orbits in a magnetic field, in our DFT code (12 atoms): 130 s on 32 vCPUs (AMD EPYC).", "r²SCAN Fermi sheets at 295 K, for the sum over their triangles, in our DFT code (12 atoms): 802 s on 16 vCPUs (Intel Xeon).", "PBEsol Fermi sheets at 295 K, for the sum over their triangles, in our DFT code (12 atoms): 500 s on 16 vCPUs (AMD EPYC).", "r²SCAN with spin–orbit coupling Fermi sheets at 295 K, for the sum over their triangles, in our DFT code, in which at least one calculation stopped for want of memory: 467 s on 16 vCPUs (Intel Xeon).", "r²SCAN with spin–orbit coupling Fermi sheets at 295 K, for the sum over their triangles, in our DFT code (12 atoms): 1,087 s on 32 vCPUs (AMD EPYC)."]}